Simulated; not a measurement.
{"formula": "Sr2CaPd8Pt", "space_group": "R-3m", "property": "optical response and colour of a metal", "method": {"name": "r²SCAN", "program": "dft", "known_error": "In our tests on 21 metals, its reflectance near 633 nm missed the measured one by 4 percentage points in the median, but by 19 to 28 in copper, TiN and AuAl₂, and in an earlier test by 38 in VN."}, "notes": ["The spectrum is that of independent particles, without local fields or spin–orbit coupling. The free electrons' damping isn't calculated, but taken as 0.1 eV. The transitions between bands are smeared by 0.1 eV, and their lifetimes, which would smooth peaks and dips, are left out.", "A reflectance is a flat surface's at normal incidence, and the colour is that of its mirror reflection in daylight. They and ε are means over polarisations. The film is free-standing and has that mean ε, and the sunlight is AM1.5G. The sphere is far smaller than the wavelength, and a value for a range is a mean over photon energy.", "The lowest plasmon is taken as the first energy at which ε₁ rises through zero with an ε₂ under 2, or under 5 if that zero is sharp. The strongest peak of energy loss can lie far higher. Over 8 eV ε₁ often grazes zero, so the plasmon can be many eV wide, and another zero could have counted. Its energy hasn't been tested against measurement."], "values": {"unscreened_plasma_energy_of_free_electrons_eV": 2.9, "least_unscreened_plasma_energy_over_polarisations_eV": 2.22, "polarisation_of_plasmon_and_onset": "across c", "lowest_plasmon_eV": 8.87, "interband_onset_eV": null, "reflectance_percent": {"450 nm": 52, "550 nm": 57, "633 nm": 59, "650 nm": 60}, "permittivity_at_633_nm": {"ε1": -6.4, "ε2": 19}, "interband_ε2": {"0.5 eV": 64, "0.75 eV": 38, "1 eV": 51, "1.25 eV": 37, "1.5 eV": 24, "2 eV": 18, "3 eV": 9.2, "5 eV": 4.9}, "plasmonic_quality_−ε1/ε2_at_633_nm": 0.34, "colour_CIELAB": {"L*": 80, "a*": 0, "b*": 5, "C*": 5}, "sunlight_absorbed_by_an_opaque_piece_percent": 39, "daylight_through_a_10_nm_film_percent": 28, "width_of_hyperbolic_range_eV": 0.0, "absorption_of_a_small_sphere_in_water_um2_per_um3": {"400 to 700 nm": 20, "700 to 1350 nm": 5.0}, "mean_interband_ε2_from_800_to_2500_nm": 41}, "structure": {"cell": {"a": 5.413, "c": 26.94}, "sites": [["Sr", "6c", 0, 0, 0.1397], ["Ca", "3a", 0, 0, 0], ["Pd", "6c", 0, 0, 0.3323], ["Pd", "18h", 0.1664, 0.8336, 0.2504], ["Pt", "3b", 0, 0, 0.5]], "relaxed_in": "r²SCAN", "starting_structure": "a calculated one from the Open Quantum Materials Database"}, "ground_state": {"method": "r²SCAN", "program": "dft", "energy_above_hull_meV_per_atom": 30, "magnetic_order": "none"}, "notes_on_the_results": {"notes": ["The free electrons' plasma energy is 2.90 eV (3.2 across c and 2.2 along c). The plasmon is given for light polarised across c, where the crystal conducts best. That polarisation's ε₁ first rises through zero at 0.69 eV, but with an ε₂ of 38 that is too damped to count as a plasmon. The lowest zero that is sharp, or has little loss, is the plasmon at 8.87 eV. By axis, the lowest plasmons are: none under 8 eV (a zero at 0.69 eV is too damped) across c and 7.83 eV (a zero at 0.22 eV is too damped) along c.", "For light polarised across c, the ε₂ of the transitions between bands is already over 1 at 0.3 eV, the lowest energy that is looked at, so no onset is given. A clear window, in which it stays under 1 just above the plasmon, is looked for only where the plasmon lies under 5 eV.", "At 633 nm, by axis, ε is −3.3 + 17i across c and −13 + 22i along c. Depending on the polarisation, it reflects 55% across c and 68% along c, a contrast of 13 points.", "The absorption of a small sphere of it in water has no strong, clear peak between 0.5 and 5 eV, but rises to 88 μm² per μm³ by 5 eV. The sphere's plasmon needs ε₁ near −3.5 and a small ε₂.", "From 0.3 eV, the lowest energy that is looked at, to 0.51 eV, ε₁ is negative for one polarisation and positive for another, and that is the widest of several such stretches. But to count as hyperbolic it has to be larger in size than ε₂ in both, and no such range is 0.05 eV wide. Within that stretch it comes nearest at 0.36 eV, where ε is −58 + 81i across c and 35 + 103i along c."]}, "run_times": {"this_property": ["r²SCAN single point with independent-particle optics (12 atoms, 256 k-points, 224 bands, k·p interpolation between the k-points): 2.1 min on 4 vCPUs (AMD EPYC)."]}}